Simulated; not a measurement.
{"formula": "Ag2CdGeTeSe3", "space_group": "Cm", "property": "point defect", "of": {"defect": "N on Te's site"}, "method": {"name": "DD-RSH-CAM supercell at one k-point, with the atoms held where r²SCAN+rVV10 left them after a search in PBEsol, and corrected for its size", "program": "VASP 6.6.1, with our DFT code for the band gap and the permittivities, and pydefect 0.10.1 for the correction", "known_error": "Four deep acceptors' levels were 0.4 to 1.2 eV deeper than measured."}, "notes": ["Those differ slightly, which adds to the error of any difference between the runs, and can by itself fail a check.", "Charges from +1 to −1 were calculated, in a supercell of 48 atoms whose images lie 11.2 Å apart. There, at one mean-value k-point, away from Γ, VASP relaxed eight defect structures with PBEsol, and then, with r²SCAN+rVV10, the best at each charge that the defect held. A relaxation stops, often at its first step in the second functional, once it is predicted to gain under 4 meV more in the first or 8 meV in the second, and that gain is counted. One that runs out of steps may have up to 50 meV left. The size correction (after Kumagai and Oba) uses a static permittivity of 10.6 to 11.8 by axis, from our DFT code's perturbation theory with r²SCAN. That functional gives this crystal a direct gap of only 0.20 eV, so the permittivity is a rough one, from a coarse k-mesh that avoids the points of high symmetry.", "Only the nearest neighbours are listed, so longer bonds may be left out.", "A shallow level's depth isn't the hybrid's own, since the model takes its mass and permittivity from the study in r²SCAN.", "The remaining notes are on the crystal's structure and ground state.", "r²SCAN+rVV10 puts Cu's and Ag's filled d levels too high, so such a compound's gap is typically 0.6 to 1.1 eV too narrow, and can close."], "caution": "Some of these results are doubtful; see the notes after them.", "values": {"host_band_gap_eV": 0.92, "stable_charges": [0, -1], "transition_levels": [{"charges": "0/-1", "above_valence_band_eV": 0.03, "below_conduction_band_eV": 0.89, "kind": "shallow acceptor"}]}, "structure": {"cell": {"a": 8.529, "b": 8.358, "c": 7.38, "beta": 124.12}, "sites": [["Ag", "4b", 0, 0.2287, 0], ["Cd", "2a", 0.4705, 0, 0.4801], ["Ge", "2a", 0.9653, 0, 0.4816], ["Te", "2a", 0.3313, 0, 0.7476], ["Se", "2a", 0.8499, 0, 0.7087], ["Se", "4b", 0.3644, 0.2721, 0.2451]], "relaxed_in": "r²SCAN+rVV10", "starting_structure": "a calculated one from the Open Quantum Materials Database"}, "ground_state": {"method": "r²SCAN+rVV10", "program": "our DFT code", "energy_above_hull_meV_per_atom": 40, "magnetic_order": "none"}, "notes_on_the_results": {"notes": ["VASP then ran DD-RSH-CAM on two of the defect's structures and on the perfect cell, with the atoms held. Those are the states that were stable in r²SCAN or might become so, and the hybrid hasn't tested any other charge. The valence-band top is the perfect cell's highest level, moved by r²SCAN's step from its k-point to the true top, and the gap of 0.9 eV is DD-RSH-CAM's by our DFT code. These values leave out spin–orbit coupling, which narrows the ground state's gap by 0.05 eV. DD-RSH-CAM's share of exact exchange falls from 100% at short range to 10% at long range, which is the inverse of the crystal's electronic permittivity, and is half way between at 0.4 Å.", "As the Fermi level rises through the gap, the defect's charge goes from 0 to −1. (0/−1) is shallow: no deeper state of its hole was found, and a hydrogen-like model with a calculated band mass of 0.31 free-electron masses binds it by roughly 0.034 eV. No positive state was found to be stable in the gap.", "Counting from the valence-band top, the study from r²SCAN+rVV10's energies, in HSE06's gap of 0.7 eV, has (0/−1) shallow, about 0.034 eV from the valence-band top by a hydrogen-like model.", "At a charge of −1, it has 1 Ge at 1.82 Å, 1 Cd at 2.20 Å and 2 Ag at 2.24 Å, where Te had 1 Ge at 2.59 Å, 2 Ag at 2.77 Å and 1 Cd at 2.82 Å, and lies 0.4 Å off the site, and 2 Ag atoms have moved 0.8 Å towards the defect's site.", "In DD-RSH-CAM some of the charge is in a band at a charge of 0, so that state is left out.", "At a charge of −1, DD-RSH-CAM leaves a force of 0.9 eV/Å, net of any in the perfect cell, on an atom, so that state might gain up to some tenths of an eV by relaxing.", "These further numbers aren't settled. A state at a charge of 0 isn't counted, since some of the charge is in a band. If it is counted, then by DD-RSH-CAM's own states, at 0 and −1, (0/−1) lies 0.06 eV above the valence-band top. The energy of so spread a hole depends on the cell. At its one k-point, the perfect crystal's highest filled level lies 0.18 eV below the valence-band top, and the hole gains up to 0.17 eV by exchange with itself."]}, "run_times": {"this_property": ["Our DFT code, r²SCAN DFPT permittivity and Born charges with their ground state (8 atoms, 180 k-points, further k-points of its own for the field's response): 2.2 min on 16 vCPUs (AMD EPYC).", "Our DFT code, RPA@r²SCAN dielectric matrix at one q-point with its ground state (8 atoms, 3 k-points, 908 empty bands, 150 eV screening cutoff): 26 s on 16 vCPUs (AMD EPYC).", "Our DFT code, DD-RSH-CAM single point, 2 runs (8 atoms, 75 k-points): 3.1 to 3.2 min each on 16 vCPUs (AMD EPYC).", "Our DFT code, DD-RSH-CAM's screened stand-in single point with band energies, 2 runs (8 atoms, 75 k-points): 2.5 min (bands at 1 k-point) and 3.1 min (bands at 5 k-points) on 16 vCPUs (AMD EPYC).", "Our DFT code, r²SCAN single point, 2 runs (8 atoms): 15 s (45 k-points) and 33 s (180 k-points) on 4 vCPUs (Intel Xeon).", "Our DFT code, r²SCAN single point with band energies (8 atoms, 96 k-points, bands at 194 k-points): 19 s on 16 vCPUs (AMD EPYC).", "Our DFT code, r²SCAN single point with band energies, 3 runs (8 atoms): from 17 s (96 k-points, bands at 5 k-points) to 20 s (100 k-points, bands at 4 k-points) on 4 vCPUs, summing to 56 s.", "Our DFT code, HSE06 single point with band energies, 2 runs (8 atoms, 75 k-points): 2.3 min (bands at 1 k-point) and 3.0 min (bands at 5 k-points) on 16 vCPUs (AMD EPYC).", "Our DFT code, HSE06 single point (8 atoms, 75 k-points): 2.0 min on 16 vCPUs (AMD EPYC).", "Our DFT code, r²SCAN DFPT permittivity and Born charges with their ground state (8 atoms, 36 k-points): 2.0 min on 16 vCPUs (AMD EPYC).", "Our DFT code, r²SCAN DFPT Γ-point phonons with their ground state (8 atoms, 36 k-points): 11 min on 16 vCPUs (AMD EPYC).", "pydefect, finite-size charge corrections, 8 runs: 2 to 3 s each on 4 vCPUs (AMD EPYC), summing to 17 s.", "Its runs, timed or not, include those on the perfect crystal, and the semilocal search for the defect's structures."]}}